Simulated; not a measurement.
{"formula": "Hf3RuAl3Si2", "space_group": "P-62m", "property": "orbital make-up of the electronic states", "method": {"name": "r²SCAN, with Löwdin's projections of the states", "program": "our DFT code", "known_error": "In our tests on 61 crystals, our DFT code and VASP agreed within 0.05 eV on a centre and 1 point on a share nine times in ten, but another choice of orbitals often changes a share by 10 to 60% of itself, and typically moves a centre by 0.1 eV, or by 0.3 for an early metal's d and 0.7 for a metal's p."}, "notes": ["Our DFT code projects the states on free atoms' orbitals, made orthogonal by Löwdin's method, and our own script averages over energy, so counts and shares are approximate.", "A shell's centre is the mean energy of the middle 80% of its filled states, over all its element's atoms, and its marks are the means around their 10% and 90% points. Its count includes its share of the bonds, so a formally empty shell has one too.", "Energies are from the Fermi level, and states are counted down to −12 eV, or −17 for Hf 5d, Al 3p and Si 3p. A shell may have gaps between its marks, so its centre is a mean and needn't be a level. Weight in a distant band can pull a mark far out, and the centre too.", "Densities of states are of both spins, and are converged to about 5%, except beside narrow peaks and in dips. Those at the Fermi level are averaged over about 0.1 eV, so beside a steep edge they take in its tail.", "The rest of the states lies in shells that aren't named, such as most elements' outer s, or in no orbital, as between the atoms. Most metals' empty p shells aren't projected on, so their neighbours' counts and shares take in part of that weight.", "These states are calculated without spin–orbit coupling, which would split Hf 5d."], "caution": "The crystal's structure or ground state is in some doubt; see the notes after the results.", "values": {"filled_shells": {"Hf 5d": {"electrons_per_atom": 3.1, "centre_eV": -2.89, "lower_mark_eV": -7.0, "upper_mark_eV": -0.4}, "Ru 4d": {"electrons_per_atom": 7.6, "centre_eV": -2.82, "lower_mark_eV": -4.8, "upper_mark_eV": -1.3}, "Al 3p": {"electrons_per_atom": 2.2, "centre_eV": -4.28, "lower_mark_eV": -9.0, "upper_mark_eV": -1.2}, "Si 3p": {"electrons_per_atom": 3.0, "centre_eV": -4.1, "lower_mark_eV": -7.1, "upper_mark_eV": -1.9}}, "states_at_the_fermi_level_per_eV_per_atom": 0.55, "mean_states_per_eV_per_atom_in_ranges_from_the_fermi_level": {"−1.5 to 0 eV": 0.36, "−0.3 to 0 eV": 0.49, "0 to 0.3 eV": 0.52, "0 to 1.5 eV": 0.52}, "shares_at_the_fermi_level_percent": {"Hf 5d": 64, "Ru 4d": 12, "Al 3p": 11, "Si 3p": 5, "the rest": 8}, "states_at_the_fermi_level_per_eV_per_atom_of_its_element": {"Hf 5d": 1.05, "Ru 4d": 0.61, "Al 3p": 0.18, "Si 3p": 0.11}}, "structure": {"cell": {"a": 6.536, "c": 4.002}, "sites": [["Hf", "3f", 0.4237, 0, 0], ["Ru", "1a", 0, 0, 0], ["Al", "3g", 0.761, 0, 0.5], ["Si", "2d", "1/3", "2/3", 0.5]], "relaxed_in": "r²SCAN", "starting_structure": "a calculated one from the Alexandria database"}, "ground_state": {"method": "r²SCAN", "program": "our DFT code", "energy_above_hull_meV_per_atom": 76, "magnetic_order": "ferromagnetic", "kind_of_order_is_decided_in_this_method": false}, "notes_on_the_results": {"notes": ["Within 1.5 eV of the Fermi level the density of states, per eV and atom and averaged over about 0.1 eV, is highest (0.59) at +0.55 eV. Within 1.5 eV of the Fermi level it is lowest (0.21) at −0.70 eV.", "The remaining notes are on the crystal's structure and ground state.", "The magnetic order is undecided, since the lowest states are too close to rank with confidence. DFT often gives a metal weak moments that the real one lacks, so this one's may not be real.", "The moments vanish in a run with spin–orbit coupling, so the magnetic order that is given may exist only without it."]}, "run_times": {"this_property": ["Our DFT code, r²SCAN single point with density of states (9 atoms, 441 k-points, 2,304-point k-mesh for the density of states, spin-polarised): 50 s on 16 vCPUs (AMD EPYC)."]}}